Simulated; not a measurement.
{"formula": "Bi4Ti3O12", "space_group": "Pc", "property": "point defect", "of": {"defect": "Pb on Bi's site", "site": ["Bi", "2a", 0.4459, 0.2464, 0.7437]}, "method": {"name": "HSE06 supercell at one k-point, with the atoms held where r²SCAN left them after a search in PBEsol, and corrected for its size", "program": "VASP 6.6.1, with our DFT code for the band gap and the permittivities, and pydefect 0.10.1 for the correction", "known_error": "Only two deep acceptors' levels were checked, which were 0.06 and 0.13 eV deeper than measured."}, "notes": ["Spin–orbit coupling is left out, and could move a level in the 6p shell of Pb by half an eV or more, though hardly one in its 6s shell.", "Only the nearest neighbours are listed, so longer bonds may be left out.", "In such a compound of Bi and Ti, HSE06's gap may be too wide as well as too narrow, and the levels' depths err with it.", "The remaining notes are on the crystal's structure and ground state.", "With spin–orbit coupling a gap in r²SCAN is usually too narrow, so it needn't be nearer the real one than the gap without."], "caution": "The crystal's structure or ground state is in some doubt; see the notes after the results.", "values": {"host_band_gap_eV": 3.83, "stable_charges": [1, -1], "transition_levels": [{"charges": "+1/-1", "above_valence_band_eV": 1.06, "below_conduction_band_eV": 2.77}]}, "structure": {"cell": {"a": 16.789, "b": 5.41, "c": 5.464, "beta": 99.33}, "sites": [["Bi", "2a", 0, 0.227, 0], ["Bi", "2a", 0.154, 0.2712, 0.5815], ["Bi", "2a", 0.4459, 0.2464, 0.7437], ["Bi", "2a", 0.7114, 0.25, 0.8803], ["Ti", "2a", 0.3225, 0.2508, 0.2317], ["Ti", "2a", 0.5814, 0.2524, 0.3573], ["Ti", "2a", 0.8346, 0.252, 0.49], ["O", "2a", 0.0782, 0.4896, 0.8176], ["O", "2a", 0.0784, 0.01, 0.3177], ["O", "2a", 0.2183, 0.3041, 0.1861], ["O", "2a", 0.3347, 0.0352, 0.5378], ["O", "2a", 0.3584, 0.4838, 1.0006], ["O", "2a", 0.4656, 0.1856, 0.348], ["O", "2a", 0.5661, 0.4633, 0.6677], ["O", "2a", 0.6004, 0.0267, 0.1244], ["O", "2a", 0.6983, 0.3229, 0.4671], ["O", "2a", 0.8001, 0.0282, 0.2177], ["O", "2a", 0.8276, 0.4515, 0.8026], ["O", "2a", 0.9397, 0.191, 0.5527]], "relaxed_in": "r²SCAN", "starting_structure": "a calculated one from the Materials Project"}, "ground_state": {"method": "r²SCAN", "program": "our DFT code", "energy_above_hull_meV_per_atom": 0, "magnetic_order": "none"}, "notes_on_the_results": {"notes": ["Charges from +1 to −1 were calculated, in a supercell of 152 atoms whose images lie 10.9 Å apart. There, at one mean-value k-point, away from Γ, VASP relaxed eleven defect structures with PBEsol, and then, with r²SCAN, the best at each charge that the defect held. A relaxation stops, often at its first step in the second functional, once it is predicted to gain under 4 meV more in the first or 8 meV in the second, and that gain is counted. One that runs out of steps may have up to 50 meV left. The size correction (after Kumagai and Oba) uses a static permittivity of 51 to 102 by axis. Of three sites it is on the one that is lowest at a charge of −1, by 0.14 and 0.16 eV in PBEsol. Its other charges were started only there, and on another site its levels may differ. Of the four sites that Bi has, only three were calculated.", "VASP then ran HSE06 on four of the defect's structures and on the perfect cell, with the atoms held. Those are the states that were stable in r²SCAN or might become so, and the hybrid hasn't tested any other charge. The valence-band top is the perfect cell's highest level, moved by r²SCAN's step from its k-point to the true top, and the gap of 3.8 eV is HSE06's by our DFT code. These values leave out spin–orbit coupling, which narrows the ground state's gap by 0.13 eV.", "As the Fermi level rises through the gap, the defect's charge goes from +1 to −1. (+1/−1) lies 1.06 eV above the valence-band top and 2.77 eV below the conduction-band bottom. It takes more than one electron at once (negative U), and there the charge 0 lies 0.32 eV higher.", "Counting from the valence-band top, the study from r²SCAN's energies, in the same gap, has (+1/−1) at 1.08 eV.", "At a charge of −1, it has 7 O at 2.51 to 3.03 Å, where Bi had 7 O at 2.26 to 3.06 Å. At a charge of +1, it has 6 O at 2.18 to 2.29 Å, where Bi had 6 O at 2.26 to 2.54 Å.", "The remaining notes are on the crystal's structure and ground state.", "The ground state's band edges weren't searched for again with spin–orbit coupling, so its gap with that may be too wide.", "Without spin–orbit coupling, a wide gap in r²SCAN of an oxide of Bi is typically within about 10% of the measured edge of absorption."]}, "run_times": {"this_property": ["Our DFT code, r²SCAN single point (38 atoms, 24 k-points): 41 s on 4 vCPUs (AMD EPYC).", "Our DFT code, HSE06 single point with band energies (38 atoms, 30 k-points, bands at 4 k-points): 5.2 min on 32 vCPUs (AMD EPYC).", "Our DFT code, r²SCAN single point with band energies (38 atoms, 50 k-points, bands at 4 k-points): 23 s on 16 vCPUs (AMD EPYC).", "Our DFT code, r²SCAN DFPT Γ-point phonons, permittivity and Born charges with their ground state (38 atoms, 40 k-points, further k-points of its own for the field's response): 6.8 min on 16 vCPUs (AMD EPYC).", "Our DFT code, r²SCAN DFPT Γ-point phonons with their ground state (38 atoms, 120 k-points): 25 min on 16 vCPUs (AMD EPYC).", "pydefect, finite-size charge corrections, 19 runs: 2 to 6 s each on 4 vCPUs, summing to 73 s.", "Its runs, timed or not, include those on the perfect crystal, and the semilocal search for the defect's structures."]}}